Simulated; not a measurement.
{"formula": "MgGaSn", "space_group": "I4mm", "property": "optical response and colour of a metal", "method": {"name": "r²SCAN", "program": "dft", "known_error": "In our tests on 21 metals, its reflectance near 633 nm missed the measured one by 4 percentage points in the median, but by 19 to 28 in copper, TiN and AuAl₂, and in an earlier test by 38 in VN."}, "notes": ["The spectrum is that of independent particles, without local fields or spin–orbit coupling. The free electrons' damping isn't calculated, but taken as 0.1 eV. The transitions between bands are smeared by 0.1 eV, and their lifetimes, which would smooth peaks and dips, are left out.", "A reflectance is a flat surface's at normal incidence, and the colour is that of its mirror reflection in daylight. They and ε are means over polarisations. The film is free-standing and has that mean ε, and the sunlight is AM1.5G. The sphere is far smaller than the wavelength, and a value for a range is a mean over photon energy.", "The lowest plasmon is taken as the first energy at which ε₁ rises through zero with an ε₂ under 2, or under 5 if that zero is sharp. The strongest peak of energy loss can lie far higher. Over 8 eV ε₁ often grazes zero, so the plasmon can be many eV wide, and another zero could have counted. Its energy hasn't been tested against measurement.", "The remaining notes are on the crystal's structure and ground state.", "r²SCAN puts grey tin, the reference for Sn, about 0.1 eV per atom too far below white tin, the metal (against the real difference in Mehl et al., arXiv:2010.07168). So a metal's formation energy can be about 0.1 eV too high for each Sn atom, as our fit to measured intermetallics also finds, with a wide scatter. That changes its energy above the hull only where elemental Sn is a competing phase."], "caution": "The crystal's structure or ground state is in some doubt; see the notes after the results.", "values": {"unscreened_plasma_energy_of_free_electrons_eV": 9.7, "least_unscreened_plasma_energy_over_polarisations_eV": 8.17, "polarisation_of_plasmon_and_onset": "across c", "lowest_plasmon_eV": 13.13, "interband_onset_eV": null, "reflectance_percent": {"450 nm": 86, "550 nm": 87, "633 nm": 86, "650 nm": 86}, "permittivity_at_633_nm": {"ε1": -40, "ε2": 31}, "interband_ε2": {"0.5 eV": 71, "0.75 eV": 49, "1 eV": 40, "1.25 eV": 30, "1.5 eV": 43, "2 eV": 28, "3 eV": 8.0, "5 eV": 1.6}, "plasmonic_quality_−ε1/ε2_at_633_nm": 1.3, "colour_CIELAB": {"L*": 95, "a*": -1, "b*": 0, "C*": 1}, "sunlight_absorbed_by_an_opaque_piece_percent": 15, "daylight_through_a_10_nm_film_percent": 10, "width_of_hyperbolic_range_eV": 0.0, "absorption_of_a_small_sphere_in_water_um2_per_um3": {"400 to 700 nm": 4.2, "700 to 1350 nm": 1.8}, "mean_interband_ε2_from_800_to_2500_nm": 45}, "structure": {"cell": {"a": 3.278, "c": 12.139}, "sites": [["Mg", "2a", 0, 0, 0], ["Ga", "2a", 0, 0, 0.3507], ["Sn", "2a", 0, 0, 0.6826]], "relaxed_in": "r²SCAN", "starting_structure": "a calculated one from the Alexandria database"}, "ground_state": {"method": "r²SCAN", "program": "dft", "energy_above_hull_meV_per_atom": 182, "magnetic_order": "none"}, "notes_on_the_results": {"notes": ["The free electrons' plasma energy is 9.70 eV (10.4 across c and 8.2 along c). The plasmon is given for light polarised across c, where the crystal conducts best. With the transitions between bands, the lowest plasmon lies at 13.13 eV, where that polarisation's ε₁ rises through zero and ε₂, with the free electrons' part, is 0.09.", "Up to 8 eV, the mean ε₂ of the transitions between bands has a local peak of 44 at 1.5 eV. For light polarised across c, the ε₂ of the transitions between bands is already over 1 at 0.3 eV, the lowest energy that is looked at, so no onset is given. A clear window, in which it stays under 1 just above the plasmon, is looked for only where the plasmon lies under 5 eV.", "At 633 nm, by axis, ε is −46 + 17i across c and −27 + 59i along c. Depending on the polarisation, it reflects 91% across c and 77% along c, a contrast of 14 points.", "Between 0.5 and 5 eV, a small sphere of it in water absorbs with its most prominent peak at 1.32 eV, where its cross-section for each volume is 2.6 μm² per μm³ and ε is 0.39 + 26i for the polarisation that absorbs most. By 5 eV that cross-section has risen further, to 53. The sphere's plasmon needs ε₁ near −3.5 and a small ε₂.", "From 1.32 eV to 1.77 eV, ε₁ is negative for one polarisation and positive for another. But to count as hyperbolic it has to be larger in size than ε₂ in both, and no such range is 0.05 eV wide. Within that stretch it comes nearest at 1.60 eV, where ε is −67 + 36i across c and 18 + 44i along c.", "The remaining notes are on the crystal's structure and ground state.", "Another structure of this formula, one built by analogy with a form of CaGaSn, in space group P6_3/mmc, lies 74 meV per atom below the crystal."]}, "run_times": {"this_property": ["r²SCAN single point with independent-particle optics (3 atoms, 1,125 k-points, 41 bands, k·p interpolation between the k-points): 49 s on 4 vCPUs (AMD EPYC)."]}}